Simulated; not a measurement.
{"formula": "C2H10CeCl3O3", "space_group": "P-1", "property": "effective masses", "method": {"name": "r²SCAN+rVV10 without spin–orbit coupling or phonons, as the bare bands' conductivity masses, averaged over each edge's carriers at 300 K", "program": "The DFT code and BoltzTraP2 26.3.1"}, "notes": ["A carrier's mass is the harmonic mean over directions.", "The distance to the next band is the least at one k-point, among the states within 0.1 eV of the edge.", "A density-of-states mass is that of one band with both spins which would hold as many carriers.", "The moments are held in their order, which a real crystal may have lost at 300 K. Another order, even of nearly the same energy, can halve or double a heavy mass.", "Values are capped at 50 mₑ. A heavier mass is only rough, and the interpolation's noise can make it far too light.", "Coordinates of k are in the reciprocal axes of the conventional cell.", "The remaining notes are on the crystal's structure and ground state.", "r²SCAN leaves the 4f electron of trivalent Ce at the Fermi level, which can make an insulator a metal. A partly filled 4f shell has several states in r²SCAN, and a calculation can end in one that is up to 0.1 eV per atom above the lowest.", "r²SCAN+rVV10 can choose the wrong magnetic order, or give one to a crystal that really has none."], "caution": "Some of these results are doubtful; see the notes after them.", "values": {"electron_mass_mₑ": "over 50", "electron_masses_by_direction_mₑ": {"along b": "over 50", "along a": "over 50", "normal to the ab plane": "over 50"}, "electron_density_of_states_mass_mₑ": 21, "effective_density_of_conduction_states_at_300_K_per_cm3": 2.4e+21, "conduction_bottom_at": "zone-boundary point k = (0, 0.5, 0)", "distance_to_the_next_conduction_band_of_its_spin_eV": 0.0, "distance_to_the_conduction_bottom_of_the_other_spin_eV": 0.85, "hole_mass_mₑ": "over 50", "hole_masses_by_direction_mₑ": {"at 3° from b": "over 50", "at 23° from [101]": "over 50", "at 22° from the normal to the bc plane": "over 50"}, "hole_density_of_states_mass_mₑ": 19, "effective_density_of_valence_states_at_300_K_per_cm3": 2e+21, "valence_top_at": "zone-boundary point k = (0.5, 0.5, 0.5)", "distance_to_the_next_valence_band_of_its_spin_eV": 0.02, "distance_to_the_valence_top_of_the_other_spin_eV": 2.62}, "structure": {"cell": {"a": 6.936, "b": 8.703, "c": 8.627, "alpha": 65.73, "beta": 73.05, "gamma": 89.29}, "sites": [["Ce", "2i", 0.0999, 0.2741, 0.4249], ["H", "2i", 0.0695, -0.0138, 0.7714], ["H", "2i", 0.1781, 0.5638, 0.0551], ["H", "2i", 0.2012, 0.2278, 0.8654], ["H", "2i", 0.2117, 0.0052, 0.9532], ["H", "2i", 0.3498, 0.7508, 0.1401], ["H", "2i", 0.3947, 0.1425, 0.7464], ["H", "2i", 0.4743, 0.7243, 0.9411], ["H", "2i", 0.4352, 0.785, 0.6436], ["H", "2i", 0.4562, 0.6389, 0.5852], ["H", "2i", 0.4679, 0.3957, 0.8583], ["C", "2i", 0.2371, 0.1217, 0.8308], ["C", "2i", 0.4124, 0.6604, 0.0866], ["O", "2i", 0.1015, 0.1078, 0.7371], ["O", "2i", 0.2583, 0.5245, 0.1376], ["O", "2i", 0.4685, 0.2882, 0.3858], ["Cl", "2i", 0.0723, 0.7273, 0.8397], ["Cl", "2i", 0.2207, 0.5209, 0.5366], ["Cl", "2i", 0.2495, 0.9881, 0.3734]], "relaxed_in": "r²SCAN+rVV10", "starting_structure": "a measured one from the Crystallography Open Database"}, "ground_state": {"method": "r²SCAN+rVV10", "program": "dft", "energy_above_hull_meV_per_atom": 84, "magnetic_order": "ferromagnetic", "kind_of_order_is_decided_in_this_method": false}, "notes_on_the_results": {"notes": ["The conduction band comes within 0.02 eV of its bottom at the zone-boundary point k = (0, 0.5, 0.5) too.", "Electrons, whose edge lies at the zone-boundary point k = (0, 0.5, 0): 86 mₑ along b, 220 along a and 2800 normal to the ab plane, with a harmonic mean of 180. Their band comes within 0.02 eV of that edge at the zone-boundary point k = (0, 0.5, 0.5), where the gap counts as direct. Their density-of-states mass, that of one band with both spins which would hold as many carriers as all their valleys do, is 20.8 mₑ. At the edge's own wavevector, the next band of its spin lies 0.03 eV higher. Among the states within 0.1 eV of the edge, that vertical distance falls to zero. The other spin's edge lies about 0.85 eV higher.", "The valence band comes within 0.02 eV of its top at the zone-boundary point k = (0, 0.5, 0.5) too.", "Holes, whose edge lies at the zone-boundary point k = (0.5, 0.5, 0.5): 220 mₑ at 3° from b, 2000 at 23° from [101] and 3600 at 22° from the normal to the bc plane, with a harmonic mean of 570. Their band comes within 0.02 eV of that edge at the zone-boundary point k = (0, 0.5, 0.5), where the gap counts as direct. Their density-of-states mass, that of one band with both spins which would hold as many carriers as all their valleys do, is 18.7 mₑ. At the edge's own wavevector, the next band of its spin lies 0.06 eV lower. Among the states within 0.1 eV of the edge, that vertical distance falls to about 0.02 eV. The other spin's edge lies about 2.62 eV lower.", "HSE06 puts the conduction bottom at zone-boundary point k = (0, 0, 0.5), so the electrons' masses may differ from these.", "HSE06 puts the valence top at zone-boundary point k = (0, 0, 0.5), so the holes' masses may differ from these.", "The gap of these bands, 1.00 eV, is well under HSE06's, 4.66, so their edges may be other states than the real ones, or have other shapes.", "The conduction band may be cerium's 4f, which r²SCAN misplaces.", "The interpolation failed our checks on a uniform k-mesh of 120 points, so these masses are from one of 378, with any finer points near the band edges.", "The remaining notes are on the crystal's structure and ground state.", "The magnetic order is undecided, since the lowest states are too close to rank with confidence.", "The gap depends on the order: in r²SCAN+rVV10 and on the same k-points, another state, with opposed spins and no net moment, has a gap that is 0.05 eV wider.", "Beside the open 4f shell of trivalent Ce, the gap in r²SCAN+rVV10 usually opens at the 4f levels, and one of this size was typically a third of HSE06's in our tests."], "on_the_method": {"known_error": "We have no test on magnets or on bands as narrow as its electrons' and holes', whose masses depend strongly on the functional, and whose real carriers often hop as small polarons."}}, "run_times": {"this_property": ["r²SCAN+rVV10 single point with band energies, 8 runs (38 atoms, 96 k-points, spin-polarised): from 4.8 min (bands at 61 k-points) to 8.1 min (bands at 68 k-points) on 16 vCPUs (AMD EPYC), summing to 49 min.", "BoltzTraP2, band interpolation and Boltzmann transport, 2 runs (38 atoms, 8 bands): 3 s (61 irreducible k-points) and 4 s (218 irreducible k-points) on 4 vCPUs.", "Together these used 13 vCPU-hours."]}}